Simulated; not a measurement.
{"formula": "La3YSc3Se8", "space_group": "R-3m", "property": "orbital make-up of the electronic states", "method": {"name": "r²SCAN+rVV10, with Löwdin's projections of the states", "program": "our DFT code", "known_error": "In our tests on 61 crystals, our DFT code and VASP agreed within 0.05 eV on a centre and 1 point on a share nine times in ten, but another choice of orbitals often changes a share by 10 to 60% of itself, and typically moves a centre by 0.1 eV, or by 0.3 for an early metal's d and 0.7 for a metal's p."}, "notes": ["Our DFT code projects the states on free atoms' orbitals, made orthogonal by Löwdin's method, and our own script averages over energy, so counts and shares are approximate.", "A shell's centre is the mean energy of the middle 80% of its filled states, over all its element's atoms, and its marks are the means around their 10% and 90% points. Its count includes its share of the bonds, so a formally empty shell has one too.", "Energies are from the Fermi level, and states are counted down to −12 eV, or −17 for La 5d, Y 4d, Sc 3d and Se 4p. A shell may have gaps between its marks, so its centre is a mean and needn't be a level. Weight in a distant band can pull a mark far out, and the centre too.", "Densities of states are of both spins, and are converged to about 5%, except beside narrow peaks and in dips. Those at the Fermi level are averaged over about 0.1 eV, so beside a steep edge they take in its tail.", "The rest of the states lies in shells that aren't named, such as most elements' outer s, or in no orbital, as between the atoms. Most metals' empty p shells aren't projected on, so their neighbours' counts and shares take in part of that weight.", "The d shells of La, Y and Sc are wide enough to take in part of the neighbours' states, so their weight in the filled states and at the Fermi level can be too high.", "The f shell of La is empty in the free atom, so its count is mixed in from other states, and its weight in the filled states and at the Fermi level depends much on the projection.", "These states are calculated without spin–orbit coupling, which would split Se 4p."], "structure": {"cell": {"a": 8.011, "c": 20.403}, "sites": [["La", "9d", 0.5, 0, 0.5], ["Y", "3a", 0, 0, 0], ["Sc", "9e", 0.5, 0, 0], ["Se", "6c", 0, 0, 0.2611], ["Se", "18h", 0.1585, 0.8415, 0.5905]], "relaxed_in": "r²SCAN+rVV10", "starting_structure": "a calculated one from the Alexandria database"}, "values": {"filled_shells": {"La 5d": {"electrons_per_atom": 2.1, "centre_eV": null, "lower_mark_eV": null, "upper_mark_eV": -0.3}, "La 4f": {"electrons_per_atom": 0.2, "centre_eV": -2.52, "lower_mark_eV": -4.9, "upper_mark_eV": -0.1}, "Y 4d": {"electrons_per_atom": 1.9, "centre_eV": null, "lower_mark_eV": null, "upper_mark_eV": -0.5}, "Sc 3d": {"electrons_per_atom": 1.8, "centre_eV": -3.33, "lower_mark_eV": null, "upper_mark_eV": -0.2}, "Se 4p": {"electrons_per_atom": 4.6, "centre_eV": -4.42, "lower_mark_eV": -5.7, "upper_mark_eV": -3.3}}, "states_at_the_fermi_level_per_eV_per_atom": 0.43, "mean_states_per_eV_per_atom_in_ranges_from_the_fermi_level": {"−1.5 to 0 eV": 0.22, "−0.3 to 0 eV": 0.39, "0 to 0.3 eV": 0.48, "0 to 1.5 eV": 1.1}, "shares_at_the_fermi_level_percent": {"Sc 3d": 38, "La 5d": 30, "Y 4d": 11, "La 4f": 8, "Se 4p": 7, "the rest": 5}, "states_at_the_fermi_level_per_eV_per_atom_of_its_element": {"La 5d": 0.65, "La 4f": 0.17, "Y 4d": 0.69, "Sc 3d": 0.81, "Se 4p": 0.058}}, "ground_state": {"method": "r²SCAN+rVV10", "program": "our DFT code", "energy_above_hull_meV_per_atom": 31, "magnetic_order": "none"}, "notes_on_the_results": {"notes": ["Part of La 5d lies far down, among the s bands, which pull its lower mark down to −10.6 eV, and can pull its centre too, which comes out at −3.70 eV, so neither is given as a value.", "Part of Y 4d lies far down, among the s bands, which pull its lower mark down to −11.4 eV, and can pull its centre too, which comes out at −4.22 eV, so neither is given as a value.", "Part of Sc 3d lies far down, among the s bands, which pull its lower mark down to −8.4 eV, so that isn't given as a value.", "Within 1.5 eV of the Fermi level the density of states, per eV and atom and averaged over about 0.1 eV, is highest (3.01) at the upper end of that range. Within 1.5 eV of the Fermi level it is lowest (0.019) at the lower end of that range."]}, "run_times": {"this_property": ["Our DFT code, r²SCAN+rVV10 single point with density of states (15 atoms, 6×6×6 k-mesh, 10×10×10 k-mesh for the density of states): 35 s on 16 vCPUs (AMD EPYC)."]}}